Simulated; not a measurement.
{"formula": "GdB6", "space_group": "Pm-3m", "property": "altermagnetism and spin splitting", "method": {"name": "r²SCAN", "program": "dft", "known_error": "Its classing of a given order agreed with a second analysis for all 137 antiferromagnets in our tests, so it is as sure as the calculated order and structure."}, "notes": ["The remaining notes are on the crystal's structure and ground state.", "r²SCAN can choose the wrong magnetic order in a metal."], "values": {"is_altermagnet": false, "largest_spin_moment_within_a_sphere_μB": 6.97}, "measured": ["Measured: ordered moment 6.9 μB (for Gd, by neutron diffraction).", "Measured: ordered moment 6.9 μB (for Gd, neutron diffraction)."], "structure": {"cell": {"a": 4.1}, "sites": [["Gd", "1a", 0, 0, 0], ["B", "6f", 0.1991, 0.5, 0.5]], "relaxed_in": "r²SCAN", "starting_structure": "a measured one from the Crystallography Open Database"}, "ground_state": {"method": "r²SCAN", "program": "dft", "energy_above_hull_meV_per_atom": 0, "magnetic_order": "antiferromagnetic"}, "notes_on_the_results": {"notes": ["In the calculated order, spins are opposed in 2/3 of the Gd–Gd pairs at 4.10 Å and in 2/3 at 5.80 Å. The real crystal's pattern can be another.", "It isn't an altermagnet, since a translation takes one spin's atoms to the other's, which makes the two spins' bands the same at every k-point. None of the orders that were searched is one."]}}